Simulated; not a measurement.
{"formula": "C13H13F3O2", "space_group": "P-1", "property": "band gap under pressure", "method": {"name": "r²SCAN+rVV10, from cells of slightly less and more volume with the shape and atoms relaxed, at 0 K", "program": "dft", "known_error": "In our tests of r²SCAN on nine mostly stiff crystals without moments, the gap's dE/d ln V was on average 1.0 eV from the measured one and its dE/dP 7 meV per GPa, though a soft crystal's error per GPa can be many times that."}, "notes": ["Its molecules, chains or layers are only weakly bound to one another, so the modulus, and any slope per GPa, is rough.", "The remaining notes are on the crystal's structure and ground state.", "In a crystal of molecules, the gap in r²SCAN+rVV10 was typically 35 to 45% narrower than by G₀W₀ in our tests."], "caution": "Some of these results are doubtful; see the notes after them.", "structure": {"cell": {"a": 5.453, "b": 10.706, "c": 10.734, "alpha": 62.63, "beta": 89, "gamma": 82.02}, "sites": [["C", "2i", 0.0009, 0.196, 0.3288], ["C", "2i", 0.0439, 0.6582, 0.7174], ["C", "2i", 0.111, 0.3359, 0.9087], ["C", "2i", 0.1714, 0.8709, 0.703], ["C", "2i", 0.1768, 0.1833, 0.94], ["C", "2i", 0.262, 0.5769, 0.795], ["C", "2i", 0.262, 0.1565, 0.8189], ["C", "2i", 0.3238, 0.4204, 0.8371], ["C", "2i", 0.3887, 0.791, 0.7811], ["C", "2i", 0.3983, 0.3984, 0.7095], ["C", "2i", 0.4331, 0.6452, 0.8262], ["C", "2i", 0.444, 0.7763, 0.3771], ["C", "2i", 0.4761, 0.2408, 0.7526], ["H", "2i", 0.0544, 0.6212, 0.163], ["H", "2i", 0.0918, 0.3917, 0.3096], ["H", "2i", 0.0635, 0.3411, 1.0056], ["H", "2i", 0.1346, 0.9845, 0.6675], ["H", "2i", 0.1055, 0.1932, 0.7421], ["H", "2i", 0.1709, 0.1346, 0.3895], ["H", "2i", 0.2435, 0.4414, 0.6309], ["H", "2i", 0.2724, 0.9125, 0.1131], ["H", "2i", 0.3192, 0.0427, 0.8559], ["H", "2i", 0.3955, 0.4168, 0.1145], ["H", "2i", 0.4843, 0.3771, 0.9119], ["H", "2i", 0.5252, 0.8416, 0.8064], ["H", "2i", 0.4475, 0.5439, 0.3392], ["O", "2i", 0.1684, 0.0862, 0.0582], ["O", "2i", 0.3181, 0.8084, 0.1512], ["F", "2i", 0.2492, 0.7081, 0.4332], ["F", "2i", 0.3723, 0.277, 0.5217], ["F", "2i", 0.3751, 0.9131, 0.3461]], "relaxed_in": "r²SCAN+rVV10", "starting_structure": "a measured one from the Crystallography Open Database"}, "values": {"gap_slope_with_pressure_meV_per_GPa": -43.3, "gap_slope_with_log_volume_eV": 0.52, "least_direct_gap_slope_with_log_volume_eV": 0.52, "hydrostatic_bulk_modulus_GPa": 12.0}, "ground_state": {"method": "r²SCAN+rVV10", "program": "dft", "energy_above_hull_meV_per_atom": 194, "band_gap_eV": 4.0, "magnetic_order": "none"}, "notes_on_the_results": {"notes": ["With 2% less and more volume (steps of 0.02 in ln V), and the shape and atoms relaxed, the pressure changes by +0.26 and −0.21 GPa, which is a bulk modulus of 12.0 GPa. Each 1% of volume changes a by 0.31%, b by 0.23% and c by 0.50%, and the angles too.", "The r²SCAN+rVV10 gap changes by −10 meV when squeezed and by +11 meV when stretched, so dE/d ln V is 0.52 eV and dE/dP is −43.3 meV per GPa.", "The gap stays direct, so the least direct gap has nearly the same slope.", "A slope of under 1 eV in the volume is within the method's error, so even its sign is unsure.", "The remaining notes are on the crystal's structure and ground state.", "Its volume ends 10% smaller than in the measured structure from which it began. The calculation leaves out thermal and zero-point expansion."]}, "run_times": {"this_property": ["r²SCAN+rVV10 relaxation in a fixed cell, 11 runs (62 atoms, 90 k-points): from 35 s (1 step) to 3.9 min (10 steps) on 16 vCPUs, summing to 23 min.", "r²SCAN+rVV10 single point with band energies, 3 runs (62 atoms, 16 k-points, bands at 49 k-points): 16 to 37 s each on 16 vCPUs (Intel Xeon), summing to 76 s.", "Together these used 6.5 vCPU-hours."]}}